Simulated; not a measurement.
{"formula": "Ga8BiAs7", "space_group": "F-43m", "property": "a calculation that gave no result", "of": {"calculation": "band gap's change with temperature"}, "method": {"name": "the non-adiabatic theory of Allen, Heine and Cardona, with r²SCAN's electrons and harmonic phonons from displaced atoms in a supercell", "program": "dft"}, "notes": ["The remaining notes are on the crystal's structure and ground state.", "Without spin–orbit coupling, the gap in r²SCAN of a compound of Pb, Bi or Po can be far wider than the real one, as it is in PbTe and Bi₂Te₃.", "With spin–orbit coupling a gap in r²SCAN is usually too narrow, so it needn't be nearer the real one than the gap without."], "structure": {"cell": {"a": 11.507}, "sites": [["Ga", "16e", 0.1312, 0.1312, 0.1312], ["Ga", "16e", 0.6246, 0.6246, 0.6246], ["Bi", "4a", 0, 0, 0], ["As", "4b", 0.5, 0.5, 0.5], ["As", "24g", 0.0001, 0.25, 0.25]], "relaxed_in": "r²SCAN", "starting_structure": "an ordered model of a disordered alloy, made by putting other elements into a structure from the Materials Project or the Crystallography Open Database and relaxing it with the learned potential PET-OMat"}, "ground_state": {"method": "r²SCAN", "program": "dft", "energy_above_hull_meV_per_atom": 37, "magnetic_order": "none"}, "notes_on_the_results": {"notes": ["The long polar waves need the crystal's Born charges, which couldn't be had. In r²SCAN the least direct gap is under 0.3 eV, which is too small for us to rely on the response to a field."]}, "run_times": {"this_calculation": ["r²SCAN single point, 8 runs (16 atoms, 5×5×5 k-mesh): 15 to 21 s each on 4 vCPUs (AMD EPYC), summing to 2.3 min.", "r²SCAN DFPT permittivity and Born charges with their ground state (16 atoms, 5×5×5 k-mesh, 7×7×7 k-mesh for the density and further k-points of its own for the field's response): 95 s on 16 vCPUs (AMD EPYC).", "The learned potential PET-OMAD, relaxation, and quasi-harmonic phonons in supercells (16-atom unit cell): 52 s on 4 vCPUs (Intel Xeon).", "r²SCAN single point with band energies, 7 runs (16 atoms, 4×4×4 k-mesh, bands at 32 k-points): 27 to 41 s each on 4 vCPUs (AMD EPYC), summing to 4.0 min.", "The learned potential PET-MAD, relaxation, and quasi-harmonic phonons in supercells (16-atom unit cell): 77 s on 4 vCPUs (Intel Xeon).", "Together these used 59 vCPU-minutes."]}}